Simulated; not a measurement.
{"formula": "Co3Ir", "space_group": "Pmmn", "property": "magnetocrystalline anisotropy and orbital moments", "method": {"name": "r²SCAN with spin–orbit coupling, in the projected form, by second variation, summed by tetrahedra, without the spins' canting", "program": "dft", "known_error": "On 20 ferromagnetic metals in our tests, given their measured structures and orders, it had the measured easy direction for 16 and the anisotropy constant within a factor of two for 10, but another order can reverse its sign. r²SCAN has no unique form for spins that can tilt. On 60 random magnets with small cells, in the DFT code but with smearing, older PAW data and coarser k-meshes, the spin–orbit part in its multicollinear form, which we trust less, differed from the projected form's by a median of 21%, and had the other sign for 6."}, "notes": ["The anisotropy field is 2K/M, the magnetic hardness is √(K/μ₀M²), and the bound on the energy product is for a coercivity as large as that field.", "With so heavy an element, second variation can be a third off a self-consistent result.", "The anisotropy is for 0 K, and includes the dipolar energy. We haven't tested the orbital moments against measurements.", "An element's sites are numbered as they come in the structure.", "The remaining notes are on the crystal's structure and ground state.", "r²SCAN puts the magnetic metals Cr, Fe and Co too low in energy beside many of their compounds, so one that has been made can seem unstable, most of all where that element is among its competing phases.", "The magnetic orders were compared without spin–orbit coupling, which is strong on Ir, and can change which is lowest.", "r²SCAN can give a metal moments that are too large, or that the real one lacks, and can choose the wrong order."], "structure": {"origin_choice": 2, "cell": {"a": 4.127, "b": 5.147, "c": 4.437}, "sites": [["Co", "2a", 0.25, 0.25, 0.1783], ["Co", "4e", 0.25, 0.4989, 0.6631], ["Ir", "2b", 0.25, 0.75, 0.165]], "relaxed_in": "r²SCAN", "starting_structure": "a calculated one from the Alexandria database"}, "values": {"anisotropy_constant_MJ_per_m3": 1.65, "anisotropy_energy_meV_per_magnetic_atom": 0.16, "easy_axis": "a", "hard_axis": "c", "direction_is_clear_of_the_k_point_error": true, "anisotropy_field_T": 2.6, "magnetic_hardness_parameter": 0.9, "bound_on_the_energy_product_kJ_per_m3": 510, "spin_magnetisation_T": 1.6, "orbital_moments_μB": {"spins along a": {"Co1": 0.116, "Co2": 0.116, "Ir": 0.107}, "spins along b": {"Co1": 0.108, "Co2": 0.11, "Ir": 0.102}}}, "ground_state": {"method": "r²SCAN", "program": "dft", "energy_above_hull_meV_per_atom": 19, "magnetic_order": "ferromagnetic"}, "notes_on_the_results": {"notes": ["Spin–orbit coupling is added to the collinear state by second variation. In r²SCAN the spin moments within atomic spheres are Co1 2.02, Co2 2.01, Ir 0.85 μB. The magnetic atoms are taken to be those of Co1 and Co2.", "The easiest direction is a. Spins along b cost 0.162 meV per magnetic atom more, and along c, the hardest, 0.569. The barrier between the first two is K = 1.65 MJ/m³, to within about 0.21 from the k-points and how they are summed.", "In meV per magnetic atom, the energy along b less that along a is made of +0.119 from spin–orbit coupling in second variation with smearing, +0.042 from removing the smearing and +0.001 from the dipolar fields between the atoms (without a sample's shape). Half the change in each element's spin–orbit energy is Co −0.021, Ir +0.111. That splits what two elements cause together equally between them, and would add up to the first part if second order were exact.", "Orbital moments are means over a site's atoms, projected on orthogonalised (Löwdin) atomic orbitals, in second variation, and positive where parallel to the atom's spin.", "The dipolar part is summed over the spin density of the run without spin–orbit coupling. It leaves out each atom's field on itself, taking an atom to be all the points that lie nearest to it. With touching spheres as the atoms, it would be +0.002 meV per magnetic atom, in place of +0.001.", "In its projected form, r²SCAN sees the spin density only along the direction that is being tested, so a tilt of the spins away from that direction has no exchange field. Symmetry lets the spins cant when they lie along some of these directions. The projected form leaves out the energy of that canting, which can exceed the whole anisotropy, and reverse its sign.", "The finest k-mesh has 11,664 points. The directions' energies are summed on it by tetrahedra, which have no smearing but converge more slowly with the k-mesh. The density, the spin and orbital moments and the elements' shares have a Gaussian smearing of 0.1 eV. The PAW data and the cutoff, of 627 eV, are the defaults of the DFT code."]}, "run_times": {"this_property": ["r²SCAN single point (8 atoms, 432 k-points, spin-polarised): 54 s on 4 vCPUs (Intel Xeon).", "NumPy and SciPy, dipolar sum over the spin density: 7 s on 4 vCPUs (Intel Xeon).", "r²SCAN single point with force-theorem magnetic anisotropy, continued from the converged state, 2 runs (8 atoms, 432 k-points, spin-polarised): 10 min (3,456-point k-mesh for the non-self-consistent bands) and 23 min (11,664-point k-mesh for the non-self-consistent bands) on 4 vCPUs (Intel Xeon).", "Together these used 2.3 vCPU-hours."]}}